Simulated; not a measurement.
{"material": "BiAl₀.₂₅Lu₀.₇₅O₃/BaHf₀.₂₅Ti₀.₇₅O₃ on KTaO₃(001)", "family": "junctions of perovskite oxides", "design": {"substrate": "KTaO3", "face": "001", "first": "BiAl0.25Lu0.75O3", "second": "BaHf0.25Ti0.75O3"}, "junction": "BiAl₀.₂₅Lu₀.₇₅O₃/BaHf₀.₂₅Ti₀.₇₅O₃ on KTaO₃(001)", "structure": "perovskite", "substrate": "KTaO₃", "face": "(001)", "method": {"program": "dft", "version": "0.2.0 for most permittivities and relaxations of superlattices", "settings": "PAW at 520 eV. Each layer is relaxed in r²SCAN as a strained bulk crystal. Its band edges are those of a dielectric-dependent hybrid, which is PBE0 with its share of exact exchange set once to the inverse of the layer's electronic permittivity in r²SCAN. r²SCAN adds the shifts from a finer k-mesh and from spin–orbit coupling. The potentials at the atoms of an r²SCAN superlattice line up the two layers, whose middles are held while the interfaces relax, and the barriers are the mean of its two interfaces'."}, "check_against_measurements": {"summary": "The barrier for holes was compared with five measured junctions (Schafranek et al., 2011; Treske et al., 2015; Baniecki et al., 2017; Kim et al., 2019; Hoffmann et al., 2026), which are too few for a verdict. Two of the five are photoemission values that their authors think 0.3 and 0.4 eV too small, and two more junctions were left out since laboratories disagree. Its mean error was 0.58 eV in a value, more than the measured values' mean size of 0.34 eV, and 0.43 eV in a change between two junctions, which beats predicting no change (0.73 eV) only through one of the five. Two barriers calculated as 1.1 eV were measured as 0.16 and 0.30 eV, and one calculated as −0.54 eV as 0.15 eV. HSE06, which hadn't been chosen beforehand, did better on the same five, with 0.37 eV in a value and 0.16 eV in a change. The barrier for electrons did worse than predicting no change, with a mean error of 1.2 eV on six junctions, whose values were derived from valence offsets and gaps, or from tunnelling fits that their authors call underestimates (Kim et al., 2017 and 2019; Cho et al., 2021). Alloys and the gaps are unchecked.", "properties": {"barrier for holes": {"bar": "missed, with too few cases, an error in a change of 0.43 eV, against a bar of 0.35 and 0.73 for predicting no change, and an error in a value of 0.58 eV, against a bar of 0.17", "least_change_taken_as_resolved": "0.75 eV"}}, "failed": {"barrier for electrons": "an error in a change of 0.83 eV, against a bar of 0.13 and 0.27 for predicting no change"}}, "warnings": "An alloy is one small ordered cell, the interfaces are undoped, and the atoms don't vibrate. Whether a layer could be grown, or would relax its strain, separate or take another structure, is untested. Each bulk layer keeps a centre of inversion, so a ferroelectric is calculated unpolarised. The superlattice's free planes can polarise. In five junctions with a titanate, barring their moves in the plane changed the r²SCAN line-up by up to 0.05 eV. Relaxed in the DFT code's r²SCAN, eleven alloys' lattice constants lay from 0.1% below to 0.8% above the interpolated ones, so an alloy's strains can be out by that much. Two B cations in equal amounts are in rock-salt order, whose gap may be far from a random alloy's. The layers share an AO plane at one interface and a BO₂ plane at the other, and the barriers are the mean of the two. Those planes leave no charge even where the cations' valences differ, so any electron gas is left out.", "definitions": "The barrier for electrons is the second layer's conduction edge less the first's, and that for holes is the first's valence edge less the second's. Of the four methods, the last is the result, and the only one that the check against measurements speaks of. The substrate only sets the lattice in the plane. Strain is positive under tension, against a lattice that in an alloy is interpolated linearly between calculated ones.", "barriers_from_the_first_layer_into_the_second_eV": {"r²SCAN": {"electrons": -1.9, "holes": 0.958}, "HSE06": {"electrons": -1.685, "holes": 1.136}, "dielectric-dependent hybrid": {"electrons": -1.707, "holes": 1.119}, "that hybrid with spin–orbit coupling": {"electrons": -1.148, "holes": 1.119}}, "calculated_alignment": "staggered (type II)", "layers": [{"material": "BiAl₀.₂₅Lu₀.₇₅O₃", "is_an_ordered_model_of_an_alloy": true, "strains_along_the_cell_vectors_in_the_plane_percent": [-1.86, -1.86], "principal_strains_in_the_plane_percent": [-1.86, -1.86], "strain_along_the_growth_percent": 2.45, "mean_bonds_A": {"Al–O": 1.976, "Lu–O": 2.201}, "mean_B_O_B_angles_degrees": {"in the plane": 140.8, "across the plane": 143.4}, "electronic_permittivity_r2scan": 5.7, "share_of_exact_exchange": 0.175, "orbitals_of_the_edges_r2scan": {"valence": {"O 2p": 0.775, "Lu 4f": 0.04, "Bi 6s": 0.163, "Bi 6p": 0.015}, "conduction": {"O 2s": 0.141, "O 2p": 0.182, "Lu 6s": 0.017, "Lu 5d": 0.102, "Bi 6p": 0.552}}, "gap_eV": {"r²SCAN": 3.21, "HSE06": 3.889, "dielectric-dependent hybrid": 4.053, "that hybrid with spin–orbit coupling": 3.492}, "structure_before_relaxing_A": {"symbols": ["O", "O", "O", "O", "O", "O", "O", "O", "O", "O", "O", "O", "Al", "Lu", "Lu", "Lu", "Bi", "Bi", "Bi", "Bi"], "cell": [[5.643, 0.0, 0.0], [0.0, 5.643, 0.0], [0.0, 0.0, 8.224169]], "positions": [[1.269675, 1.551825, -0.205597], [4.091175, 1.269675, 0.205597], [1.551825, 4.373325, -0.205597], [4.373325, 4.091175, 0.205597], [0.282159, 0.0, 2.056042], [2.539341, 2.8215, 2.056042], [1.269675, 1.551825, 4.317682], [4.091175, 1.269675, 3.906487], [1.551825, 4.373325, 4.317682], [4.373325, 4.091175, 3.906487], [-0.282159, 0.0, 6.168127], [3.103659, 2.8215, 6.168127], [0.0, 0.0, 0.0], [2.8215, 2.8215, 0.0], [0.0, 0.0, 4.112085], [2.8215, 2.8215, 4.112085], [2.8215, 0.0, 2.056042], [0.0, 2.8215, 2.056042], [2.8215, 0.0, 6.168127], [0.0, 2.8215, 6.168127]]}, "structure_after_relaxing_A": {"symbols": ["O", "O", "O", "O", "O", "O", "O", "O", "O", "O", "O", "O", "Al", "Lu", "Lu", "Lu", "Bi", "Bi", "Bi", "Bi"], "cell": [[5.643, 0.0, 0.0], [0.0, 5.643, 0.0], [0.004811, -0.02571, 8.331158]], "positions": [[0.967432, 1.591313, 7.93763], [4.036834, 1.030075, 0.445035], [1.610977, 4.587216, 7.886124], [4.680379, 4.025977, 0.393528], [0.644889, 0.174004, 1.933857], [2.134987, 2.980078, 2.066398], [1.002049, 1.787562, 4.747746], [3.806717, 0.986989, 3.595632], [1.841094, 4.630301, 4.735526], [4.645762, 3.829728, 3.583413], [5.002922, -0.199713, 6.397301], [3.512824, 2.637212, 6.26476], [-0.0, -0.0, 0.0], [2.8215, 2.8215, 0.0], [0.002406, -0.012855, 4.165579], [2.823906, 2.808645, 4.165579], [2.894153, -0.193114, 1.991461], [-0.048918, 2.597894, 1.958872], [2.753658, 0.167404, 6.339698], [0.053729, 3.019396, 6.372287]]}}, {"material": "BaHf₀.₂₅Ti₀.₇₅O₃", "is_an_ordered_model_of_an_alloy": true, "strains_along_the_cell_vectors_in_the_plane_percent": [-1.23, -1.23], "principal_strains_in_the_plane_percent": [-1.23, -1.23], "strain_along_the_growth_percent": 0.88, "mean_bonds_A": {"Hf–O": 2.07, "Ti–O": 1.989}, "mean_B_O_B_angles_degrees": {"in the plane": 180.0, "across the plane": 180.0}, "electronic_permittivity_r2scan": 5.49, "share_of_exact_exchange": 0.182, "orbitals_of_the_edges_r2scan": {"valence": {"O 2p": 1.0}, "conduction": {"Ti 3d": 0.997}}, "gap_eV": {"r²SCAN": 2.268, "HSE06": 3.34, "dielectric-dependent hybrid": 3.465, "that hybrid with spin–orbit coupling": 3.464}, "structure_before_relaxing_A": {"symbols": ["O", "O", "O", "O", "O", "O", "O", "O", "O", "O", "O", "O", "Hf", "Ti", "Ti", "Ti", "Ba", "Ba", "Ba", "Ba"], "cell": [[5.643, 0.0, 0.0], [0.0, 5.643, 0.0], [0.0, 0.0, 8.13999]], "positions": [[1.269675, 1.551825, -0.203485], [4.091175, 1.269675, 0.203485], [1.551825, 4.373325, -0.203485], [4.373325, 4.091175, 0.203485], [0.282171, 0.0, 2.034997], [2.539329, 2.8215, 2.034997], [1.269675, 1.551825, 4.27348], [4.091175, 1.269675, 3.86651], [1.551825, 4.373325, 4.27348], [4.373325, 4.091175, 3.86651], [-0.282171, 0.0, 6.104992], [3.103671, 2.8215, 6.104992], [0.0, 0.0, 0.0], [2.8215, 2.8215, 0.0], [0.0, 0.0, 4.069995], [2.8215, 2.8215, 4.069995], [2.8215, 0.0, 2.034997], [0.0, 2.8215, 2.034997], [2.8215, 0.0, 6.104992], [0.0, 2.8215, 6.104992]]}, "structure_after_relaxing_A": {"symbols": ["O", "O", "O", "O", "O", "O", "O", "O", "O", "O", "O", "O", "Hf", "Ti", "Ti", "Ti", "Ba", "Ba", "Ba", "Ba"], "cell": [[5.643, 0.0, 0.0], [0.0, 5.643, 0.0], [1.3e-05, 1e-06, 8.150878]], "positions": [[1.452868, 1.45288, 8.150888], [4.190129, 1.452863, 4e-06], [1.452884, 4.190138, 8.150874], [4.190145, 4.19012, -1e-05], [-1.9e-05, 1.5e-05, 2.100316], [2.821534, 2.821497, 2.070491], [1.409957, 1.409968, 4.075421], [4.23303, 1.409942, 4.075454], [1.409983, 4.233059, 4.075424], [4.233056, 4.233032, 4.075457], [5.643032, -1.4e-05, 6.050562], [2.821479, 2.821503, 6.080387], [0.0, 0.0, 0.0], [2.8215, 2.8215, 0.0], [7e-06, 0.0, 4.075439], [2.821507, 2.8215, 4.075439], [2.821512, -1.6e-05, 2.079289], [7e-06, 2.821492, 2.079306], [2.821501, 1.7e-05, 6.071589], [6e-06, 2.821508, 6.071572]]}}], "superlattice": {"thicknesses_A": {"BaHf₀.₂₅Ti₀.₇₅O₃": 22.4, "BiAl₀.₂₅Lu₀.₇₅O₃": 27.1}, "atoms_held": [1, 3, 6, 8, 11, 14, 17, 20, 23, 26, 29, 31, 34, 36, 39, 42, 45, 48, 51, 53, 56, 59, 63, 66, 70, 73, 76, 79, 82, 85, 89, 92, 95, 98, 102, 105, 108, 111, 115, 118], "structure_before_relaxing_A": {"symbols": ["O", "O", "O", "O", "O", "O", "O", "O", "O", "O", "O", "O", "O", "O", "O", "O", "O", "O", "O", "O", "O", "O", "O", "O", "O", "O", "O", "O", "O", "O", "O", "O", "O", "Hf", "Hf", "Hf", "Ti", "Ti", "Ti", "Ti", "Ti", "Ti", "Ti", "Ti", "Ba", "Ba", "Ba", "Ba", "Ba", "Ba", "Ba", "Ba", "Ba", "Ba", "Ba", "O", "O", "O", "O", "O", "O", "O", "O", "O", "O", "O", "O", "O", "O", "O", "O", "O", "O", "O", "O", "O", "O", "O", "O", "O", "O", "O", "O", "O", "O", "O", "O", "O", "O", "O", "O", "O", "O", "O", "Al", "Al", "Al", "Lu", "Lu", "Lu", "Lu", "Lu", "Lu", "Lu", "Lu", "Lu", "Lu", "Bi", "Bi", "Bi", "Bi", "Bi", "Bi", "Bi", "Bi", "Bi", "Bi", "Bi", "Bi", "Bi"], "cell": [[5.643, 0.0, 0.0], [0.0, 5.643, 0.0], [0.015672, -0.083555, 49.491178]], "positions": [[1.452855, 1.452879, 1e-05], [1.452868, 1.45288, 8.150888], [1.452881, 1.452881, 16.301766], [4.190142, 1.452864, 8.150882], [4.190155, 1.452865, 16.30176], [1.452871, 4.190137, -4e-06], [1.452884, 4.190138, 8.150874], [1.452897, 4.190139, 16.301752], [4.190158, 4.190121, 8.150868], [4.190171, 4.190122, 16.301746], [5.642981, 1.5e-05, 2.100316], [5.642994, 1.6e-05, 10.251194], [5.643007, 1.7e-05, 18.402072], [2.821534, 2.821497, 2.070491], [2.821547, 2.821498, 10.221369], [2.82156, 2.821499, 18.372247], [1.409957, 1.409968, 4.075421], [1.40997, 1.409969, 12.226299], [1.409983, 1.40997, 20.377177], [4.23303, 1.409942, 4.075454], [4.233043, 1.409943, 12.226332], [4.233056, 1.409944, 20.37721], [1.409983, 4.233059, 4.075424], [1.409996, 4.23306, 12.226302], [1.410009, 4.233061, 20.37718], [4.233056, 4.233032, 4.075457], [4.233069, 4.233033, 12.226335], [4.233082, 4.233034, 20.377213], [5.643032, -1.4e-05, 6.050562], [5.643045, -1.3e-05, 14.20144], [2.821479, 2.821503, 6.080387], [2.821492, 2.821504, 14.231265], [2.821505, 2.821505, 22.382143], [-0.0, 0.0, 0.0], [5.643013, 1e-06, 8.150878], [5.643026, 2e-06, 16.301756], [2.821513, 2.821501, 8.150878], [2.821526, 2.821502, 16.301756], [5.643007, 0.0, 4.075439], [5.64302, 1e-06, 12.226317], [5.643033, 2e-06, 20.377195], [2.821507, 2.8215, 4.075439], [2.82152, 2.821501, 12.226317], [2.821533, 2.821502, 20.377195], [2.821512, -1.6e-05, 2.079289], [2.821525, -1.5e-05, 10.230167], [2.821538, -1.4e-05, 18.381045], [5.643007, 2.821492, 2.079306], [5.64302, 2.821493, 10.230184], [5.643033, 2.821494, 18.381062], [2.821501, 1.7e-05, 6.071589], [2.821514, 1.8e-05, 14.222467], [5.643006, 2.821508, 6.071572], [5.643019, 2.821509, 14.22245], [5.643032, 2.82151, 22.373328], [0.963859, 1.610598, 24.104176], [0.96867, 1.584888, 32.435334], [0.973481, 1.559178, 40.766492], [4.038072, 1.02365, 24.942739], [4.042883, 0.99794, 33.273897], [4.047694, 0.97223, 41.605055], [4.036834, 1.030075, 0.445035], [1.607404, 4.606501, 24.05267], [1.612215, 4.580791, 32.383828], [1.617026, 4.555081, 40.714986], [4.681617, 4.019552, 24.891232], [4.686428, 3.993842, 33.22239], [4.691239, 3.968132, 41.553548], [4.680379, 4.025977, 0.393528], [0.646127, 0.167579, 26.431561], [0.650938, 0.141869, 34.762719], [0.655749, 0.116159, 43.093877], [2.136225, 2.973653, 26.564102], [2.141036, 2.947943, 34.89526], [2.145847, 2.922233, 43.226418], [1.003287, 1.781137, 29.24545], [1.008098, 1.755427, 37.576608], [1.012909, 1.729717, 45.907766], [3.807955, 0.980564, 28.093336], [3.812766, 0.954854, 36.424494], [3.817577, 0.929144, 44.755652], [1.842332, 4.623876, 29.23323], [1.847143, 4.598166, 37.564388], [1.851954, 4.572456, 45.895546], [4.647, 3.823303, 28.081117], [4.651811, 3.797593, 36.412275], [4.656622, 3.771883, 44.743433], [4.999349, 5.462572, 22.563847], [5.00416, 5.436862, 30.895005], [5.008971, 5.411152, 39.226163], [5.013782, 5.385442, 47.557321], [3.514062, 2.630787, 30.762464], [3.518873, 2.605077, 39.093622], [3.523684, 2.579367, 47.42478], [5.644238, -0.006425, 24.497704], [5.649049, -0.032135, 32.828862], [5.65386, -0.057845, 41.16002], [2.822738, 2.815075, 24.497704], [2.827549, 2.789365, 32.828862], [2.83236, 2.763655, 41.16002], [2.8215, 2.8215, -0.0], [5.646644, -0.01928, 28.663283], [5.651455, -0.04499, 36.994441], [5.656266, -0.0707, 45.325599], [2.825144, 2.80222, 28.663283], [2.829955, 2.77651, 36.994441], [2.834766, 2.7508, 45.325599], [2.895391, 5.443461, 26.489165], [2.900202, 5.417751, 34.820323], [2.905013, 5.392041, 43.151481], [5.59532, 2.591469, 26.456576], [5.600131, 2.565759, 34.787734], [5.604942, 2.540049, 43.118892], [2.750085, 0.186689, 22.506244], [2.754896, 0.160979, 30.837402], [2.759707, 0.135269, 39.16856], [2.764518, 0.109559, 47.499718], [0.054967, 3.012971, 30.869991], [0.059778, 2.987261, 39.201149], [0.064589, 2.961551, 47.532307]]}, "structure_after_relaxing_A": {"symbols": ["O", "O", "O", "O", "O", "O", "O", "O", "O", "O", "O", "O", "O", "O", "O", "O", "O", "O", "O", "O", "O", "O", "O", "O", "O", "O", "O", "O", "O", "O", "O", "O", "O", "Hf", "Hf", "Hf", "Ti", "Ti", "Ti", "Ti", "Ti", "Ti", "Ti", "Ti", "Ba", "Ba", "Ba", "Ba", "Ba", "Ba", "Ba", "Ba", "Ba", "Ba", "Ba", "O", "O", "O", "O", "O", "O", "O", "O", "O", "O", "O", "O", "O", "O", "O", "O", "O", "O", "O", "O", "O", "O", "O", "O", "O", "O", "O", "O", "O", "O", "O", "O", "O", "O", "O", "O", "O", "O", "O", "Al", "Al", "Al", "Lu", "Lu", "Lu", "Lu", "Lu", "Lu", "Lu", "Lu", "Lu", "Lu", "Bi", "Bi", "Bi", "Bi", "Bi", "Bi", "Bi", "Bi", "Bi", "Bi", "Bi", "Bi", "Bi"], "cell": [[5.643, 0.0, 0.0], [0.0, 5.643, 0.0], [0.015672, -0.083555, 49.491178]], "positions": [[1.005761, 1.75096, -0.454563], [1.452868, 1.45288, 8.150888], [1.464507, 1.445919, 16.292905], [4.190142, 1.452864, 8.150882], [4.200301, 1.449156, 16.30598], [1.715542, 4.579702, 49.032813], [1.452884, 4.190138, 8.150874], [1.461902, 4.179423, 16.290918], [4.190158, 4.190121, 8.150868], [4.196912, 4.182246, 16.304228], [5.752998, 0.021838, 2.084625], [5.642994, 1.6e-05, 10.251194], [5.68168, -0.035479, 18.404905], [2.745541, 2.844486, 2.197678], [2.821547, 2.821498, 10.221369], [2.81527, 2.797374, 18.376148], [1.458878, 1.40275, 4.158672], [1.40997, 1.409969, 12.226299], [1.389658, 1.332859, 20.422651], [4.279567, 1.384517, 4.096305], [4.233043, 1.409943, 12.226332], [4.256374, 1.318412, 20.336328], [1.421474, 4.199634, 4.164776], [1.409996, 4.23306, 12.226302], [1.44931, 4.169585, 20.430036], [4.274244, 4.256635, 4.095276], [4.233069, 4.233033, 12.226335], [4.23937, 4.152954, 20.345868], [5.642703, 0.000116, 6.067651], [5.643045, -1.3e-05, 14.20144], [2.844696, 2.82054, 6.135964], [2.821492, 2.821504, 14.231265], [2.984046, 2.5786, 22.305387], [-0.096354, 0.044752, -0.056288], [5.643013, 1e-06, 8.150878], [5.652836, -0.0031, 16.317491], [2.821513, 2.821501, 8.150878], [2.827557, 2.820656, 16.26905], [5.561467, -0.013966, 4.107061], [5.64302, 1e-06, 12.226317], [5.692073, 0.091785, 20.417222], [2.707916, 2.807282, 4.123848], [2.82152, 2.821501, 12.226317], [2.875216, 2.940892, 20.324044], [2.795745, -0.024164, 2.195922], [2.821525, -1.5e-05, 10.230167], [2.841588, 0.01945, 18.395103], [5.608009, 2.793626, 2.186099], [5.64302, 2.821493, 10.230184], [5.665471, 2.825506, 18.376549], [2.808882, -0.005899, 6.117614], [2.821514, 1.8e-05, 14.222467], [5.617419, 2.816445, 6.115666], [5.643019, 2.821509, 14.22245], [5.754544, 2.903833, 22.394763], [1.189493, 1.575147, 24.393594], [0.96867, 1.584888, 32.435334], [0.969236, 1.558871, 40.739002], [4.141189, 1.043218, 24.467453], [4.042883, 0.99794, 33.273897], [4.032862, 0.968747, 41.564602], [3.842185, 1.022646, 0.145526], [1.73063, 4.670388, 24.10867], [1.612215, 4.580791, 32.383828], [1.608435, 4.549697, 40.692027], [4.757812, 4.072078, 24.792584], [4.686428, 3.993842, 33.22239], [4.676799, 3.971907, 41.529316], [4.686986, 3.889425, 0.099408], [0.570055, 0.073901, 26.478377], [0.650938, 0.141869, 34.762719], [0.650378, 0.112624, 43.01355], [2.159122, 3.232365, 26.573054], [2.141036, 2.947943, 34.89526], [2.130733, 2.910559, 43.179767], [0.93536, 1.813542, 29.168381], [1.008098, 1.755427, 37.576608], [1.083927, 1.684416, 45.889712], [3.616919, 0.910757, 28.153026], [3.812766, 0.954854, 36.424494], [3.843915, 0.955566, 44.655292], [1.688709, 4.570786, 29.321], [1.847143, 4.598166, 37.564388], [1.865734, 4.58691, 45.776937], [4.603598, 3.826316, 28.010389], [4.651811, 3.797593, 36.412275], [4.707788, 3.744831, 44.728996], [5.392737, 5.630784, 22.41446], [4.964341, 5.430175, 30.892213], [5.008971, 5.411152, 39.226163], [5.015084, 5.428542, 47.355729], [3.495035, 2.679171, 30.753831], [3.518873, 2.605077, 39.093622], [3.528902, 2.558461, 47.332072], [5.816594, 0.021867, 24.474248], [5.649049, -0.032135, 32.828862], [5.646622, -0.057009, 41.120886], [2.852239, 2.889794, 24.469965], [2.827549, 2.789365, 32.828862], [2.822946, 2.764468, 41.132997], [2.8464, 2.882732, -0.038551], [5.542818, 0.020441, 28.662166], [5.651455, -0.04499, 36.994441], [5.68658, -0.055965, 45.197172], [2.807835, 2.826229, 28.690457], [2.829955, 2.77651, 36.994441], [2.838836, 2.774293, 45.253763], [2.751401, 5.500619, 26.36368], [2.900202, 5.417751, 34.820323], [2.897937, 5.39839, 43.101129], [5.647134, 2.748265, 26.397765], [5.600131, 2.565759, 34.787734], [5.593344, 2.542959, 43.065115], [3.14875, 0.319793, 22.536255], [2.701905, 0.162685, 30.816728], [2.759707, 0.135269, 39.16856], [2.765528, 0.202197, 47.398583], [0.05859, 3.049792, 30.858931], [0.059778, 2.987261, 39.201149], [0.039856, 2.999, 47.413431]]}}, "run_times": ["r²SCAN relaxation of a strained layer in the DFT code, 4 runs (20 atoms): 32 to 99 s each on 16 vCPUs (AMD EPYC, Intel Xeon).", "r²SCAN bands and permittivity of a strained layer in the DFT code, 2 runs (20 atoms): 63 to 176 s each on 16 vCPUs (AMD EPYC, Intel Xeon).", "r²SCAN, HSE06, dielectric-dependent hybrid and spin–orbit levels of a strained layer in the DFT code, 2 runs (20 atoms): 95 to 253 s each on 16 vCPUs (AMD EPYC, Intel Xeon).", "r²SCAN relaxation of the superlattice (120 atoms): 1,017 s on 16 vCPUs (Intel Xeon)."]}